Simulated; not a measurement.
{"formula": "C6H6N4S2", "space_group": "P2_1/c", "property": "phonon spectrum", "method": {"name": "harmonic phonons by finite displacements in r²SCAN+rVV10", "program": "The DFT code for the forces and phonopy 4.13 for the interpolation, with our own scripts for the force constants and sums", "known_error": "In our tests of r²SCAN on insulators without moments, the highest optical frequency at Γ, without any longitudinal shift, was typically 1.3% from the measured one (91 crystals) and the entropy at 298 K 1.2% (62), with nine in ten within about 6 and 4%, but one soft polar mode was 30% too low."}, "notes": ["The force constants are from frozen waves at 8 distinct wavevectors, on a superlattice that is at least 10 Å across.", "The LO–TO splitting is from Born charges and ε∞ found by perturbation theory with r²SCAN.", "The optical frequencies at Γ are without the shift of the longitudinal modes.", "The sums over the modes are given whether or not the crystal survives to each temperature, and leave out anharmonicity and thermal expansion.", "The low modes, which move whole molecules or free atoms against one another, weren't tested against measurement.", "An instability between the calculated wavevectors could be missed, as could a weak one to a uniform strain.", "The Debye temperature is that of a Debye spectrum with the same mean frequency, and can lie far from the usual one, which rests on the sound waves.", "The dispersion's lines are in the reciprocal axes of the conventional cell, and run from Γ up to the wave that doubles the primitive cell. A point with * is interpolated, which is least sure for the lowest branches, and can make a real mode imaginary. At ζ = 0 the longitudinal modes have their shift for that direction. Only the lowest and the highest modes are listed, and … stands for the rest.", "Wavevectors q are in the reciprocal axes of the conventional cell.", "The remaining notes are on the crystal's structure and ground state.", "In a crystal of molecules, the gap in r²SCAN+rVV10 was typically 35 to 45% narrower than by G₀W₀ in our tests."], "caution": "Some of these results are doubtful; see the notes after them.", "structure": {"cell": {"a": 5.102, "b": 11.245, "c": 8.08, "beta": 126.35}, "sites": [["C", "4e", 0.0394, 0.0069, 0.2843], ["C", "4e", 0.0604, 0.5307, 0.0953], ["C", "4e", 0.3455, 0.6701, 0.3301], ["H", "4e", 0.2133, 0.5581, 0.808], ["H", "4e", 0.3247, 0.204, 0.6134], ["H", "4e", 0.47, 0.1922, 0.4659], ["N", "4e", 0.281, 0.6233, 0.1609], ["N", "4e", 0.4453, 0.2404, 0.5624], ["S", "4e", 0.1425, 0.6034, 0.4204]], "relaxed_in": "r²SCAN+rVV10", "starting_structure": "a measured one from the Crystallography Open Database"}, "values": {"has_imaginary_modes": false, "highest_frequency_cm-1": 3629, "optical_frequencies_at_gamma_cm-1": [57, 69, 76, 77, 82, 84, 87, 107, 112, 117, 123, 132, 137, 137, 149, 233, 252, 270, 270, 273, 287, 288, 303, 313, 329, 332, 339, 340, 343, 395, 395, 476, 480, 538, 539, 568, 572, 580, 583, 586, 588, 629, 637, 658, 659, 666, 666, 685, 686, 687, 690, 692, 694, 712, 713, 750, 750, 792, 796, 879, 881, 892, 899, 976, 980, 1031, 1042, 1122, 1124, 1124, 1130, 1170, 1170, 1268, 1271, 1306, 1310, 1312, 1314, 1387, 1392, 1479, 1480, 1545, 1551, 1558, 1562, 1576, 1580, 1617, 1618, 1621, 1641, 3268, 3268, 3268, 3270, 3403, 3403, 3415, 3425, 3623, 3624, 3624, 3624], "highest_longitudinal_frequency_at_gamma_cm-1": 3629, "frequencies_at_zone_boundary_cm-1": {"q = (0, 1/2, 0)": [36, 36, 42, 42, 65, 65, 74, 74, 89, 89, 113, 113, 118, 118, 135, 135, 140, 140, 246, 246, 268, 268, 284, 284, 290, 290, 326, 326, 339, 339, 343, 343, 395, 395, 478, 478, 540, 540, 569, 569, 581, 581, 588, 588, 634, 634, 658, 658, 666, 666, 685, 685, 692, 692, 694, 694, 712, 712, 750, 750, 794, 794, 880, 880, 896, 896, 978, 978, 1038, 1038, 1122, 1122, 1128, 1128, 1170, 1170, 1270, 1270, 1307, 1307, 1317, 1317, 1390, 1390, 1480, 1480, 1547, 1547, 1562, 1562, 1578, 1578, 1620, 1620, 1641, 1641, 3268, 3268, 3269, 3269, 3402, 3402, 3425, 3425, 3624, 3624, 3624, 3624], "q = (1/2, 1/2, 0)": [44, 44, 60, 60, 71, 71, 86, 86, 93, 93, 115, 115, 122, 122, 133, 133, 142, 142, 246, 246, 277, 277, 287, 287, 299, 299, 305, 305, 340, 340, 377, 377, 395, 395, 477, 477, 542, 542, 563, 563, 582, 582, 586, 586, 638, 638, 654, 654, 660, 660, 678, 678, 693, 693, 699, 699, 712, 712, 748, 748, 794, 794, 878, 878, 897, 897, 978, 978, 1038, 1038, 1121, 1121, 1126, 1126, 1169, 1169, 1270, 1270, 1314, 1314, 1323, 1323, 1395, 1395, 1482, 1482, 1547, 1547, 1560, 1560, 1581, 1581, 1610, 1610, 1635, 1635, 3268, 3268, 3269, 3269, 3403, 3403, 3414, 3414, 3624, 3624, 3625, 3625], "q = (0, 0, 1/2)": [49, 49, 55, 55, 70, 70, 76, 76, 95, 95, 111, 111, 121, 121, 136, 136, 139, 139, 249, 249, 264, 264, 284, 284, 295, 295, 329, 329, 331, 331, 352, 352, 395, 395, 479, 479, 543, 543, 571, 571, 576, 576, 591, 591, 637, 637, 659, 659, 665, 665, 685, 685, 688, 688, 698, 698, 709, 709, 750, 750, 799, 799, 879, 879, 896, 896, 978, 978, 1039, 1039, 1122, 1122, 1125, 1125, 1168, 1168, 1274, 1274, 1305, 1305, 1314, 1314, 1389, 1389, 1480, 1480, 1551, 1551, 1561, 1561, 1581, 1581, 1620, 1620, 1627, 1627, 3268, 3268, 3269, 3269, 3411, 3411, 3413, 3413, 3624, 3624, 3624, 3624], "q = (0, 1/2, 1/2)": [49, 49, 53, 53, 70, 70, 70, 70, 97, 97, 110, 110, 119, 119, 137, 137, 145, 145, 246, 246, 268, 268, 284, 284, 292, 292, 330, 330, 339, 339, 342, 342, 396, 396, 480, 480, 543, 543, 570, 570, 576, 576, 591, 591, 636, 636, 660, 660, 665, 665, 684, 684, 691, 691, 695, 695, 710, 710, 750, 750, 799, 799, 879, 879, 895, 895, 978, 978, 1038, 1038, 1123, 1123, 1124, 1124, 1168, 1168, 1274, 1274, 1305, 1305, 1314, 1314, 1389, 1389, 1479, 1479, 1554, 1554, 1558, 1558, 1582, 1582, 1617, 1617, 1631, 1631, 3269, 3269, 3269, 3269, 3411, 3411, 3413, 3413, 3624, 3624, 3624, 3624], "q = (1/2, 0, 0)": [53, 56, 57, 57, 65, 69, 71, 82, 94, 103, 107, 118, 120, 123, 130, 136, 144, 148, 244, 256, 261, 283, 286, 289, 297, 302, 303, 308, 339, 341, 366, 387, 392, 397, 477, 478, 540, 542, 564, 565, 581, 583, 583, 589, 633, 641, 652, 655, 657, 663, 673, 686, 691, 692, 698, 702, 708, 714, 748, 748, 793, 795, 876, 880, 893, 901, 977, 980, 1036, 1040, 1120, 1122, 1126, 1126, 1169, 1170, 1270, 1271, 1314, 1315, 1317, 1327, 1393, 1397, 1482, 1482, 1545, 1550, 1556, 1562, 1577, 1586, 1610, 1612, 1629, 1640, 3268, 3268, 3269, 3269, 3403, 3403, 3414, 3414, 3624, 3624, 3624, 3626], "q = (1/2, 1/2, 1/2)": [54, 54, 67, 67, 79, 79, 80, 80, 92, 92, 115, 115, 121, 121, 139, 139, 145, 145, 243, 243, 276, 276, 286, 286, 303, 303, 328, 328, 332, 332, 340, 340, 392, 392, 480, 480, 539, 539, 567, 567, 576, 576, 592, 592, 635, 635, 656, 656, 660, 660, 678, 678, 689, 689, 702, 702, 711, 711, 749, 749, 793, 793, 878, 878, 897, 897, 979, 979, 1040, 1040, 1122, 1122, 1123, 1123, 1168, 1168, 1270, 1270, 1313, 1313, 1325, 1325, 1395, 1395, 1482, 1482, 1551, 1551, 1554, 1554, 1577, 1577, 1621, 1621, 1626, 1626, 3269, 3269, 3269, 3269, 3408, 3408, 3410, 3410, 3625, 3625, 3626, 3626], "q = (1/2, 0, 1/2)": [59, 59, 67, 67, 75, 75, 80, 80, 93, 93, 113, 113, 122, 122, 140, 140, 144, 144, 244, 244, 273, 273, 288, 288, 302, 302, 324, 324, 336, 336, 338, 338, 393, 393, 480, 480, 540, 540, 566, 566, 577, 577, 591, 591, 636, 636, 655, 655, 660, 660, 677, 677, 689, 689, 702, 702, 711, 711, 749, 749, 793, 793, 878, 878, 897, 897, 980, 980, 1040, 1040, 1122, 1122, 1123, 1123, 1168, 1168, 1270, 1270, 1313, 1313, 1325, 1325, 1394, 1394, 1482, 1482, 1551, 1551, 1554, 1554, 1577, 1577, 1621, 1621, 1626, 1626, 3268, 3268, 3269, 3269, 3408, 3408, 3410, 3410, 3624, 3624, 3626, 3626]}, "dispersion_cm-1": {"(ζ, 0, 0)": {"ζ = 0": [0, 0, 0, 57, 69, 76, 77, 82, 84, 88, 107, 112, 117, 124, 132, 137, 140, "…", 3425, 3623, 3624, 3624, 3626], "ζ = 1/4*": [35, 40, 52, 59, 67, 70, 73, 77, 85, 87, 111, 115, 120, 126, 134, "…", 3419, 3624, 3624, 3624, 3626], "ζ = 1/2": [53, 56, 57, 57, 65, 69, 71, 81, 94, 103, 107, 118, 120, 123, 130, "…", 3413, 3414, 3624, 3624, 3624, 3626]}, "(0, ζ, 0)": {"ζ = 0": [0, 0, 0, 59, 69, 76, 77, 82, 84, 87, 107, 112, 118, 123, 133, 137, 139, "…", 3425, 3426, 3623, 3624, 3624, 3624], "ζ = 1/4*": [19, 26, 27, 52, 70, 71, 73, 79, 88, 89, 110, 112, 117, 122, 133, "…", 3425, 3623, 3624, 3624, 3624], "ζ = 1/2": [36, 36, 42, 42, 65, 65, 74, 74, 89, 89, 113, 113, 117, 117, 135, 135, 140, 140, 246, 246, 268, 268, 284, 284, 290, 290, 326, 326, 339, 339, "…", 3269, 3269, 3403, 3403, 3425, 3425, 3624, 3624, 3624, 3624]}, "(0, 0, ζ)": {"ζ = 0": [0, 0, 0, 57, 69, 76, 77, 82, 84, 87, 107, 112, 117, 126, 132, 137, 137, "…", 3425, 3623, 3624, 3624, 3624], "ζ = 1/4*": [28, 43, 52, 56, 66, 67, 70, 77, 90, 97, 108, 112, 118, 126, 132, "…", 3420, 3623, 3624, 3624, 3624], "ζ = 1/2": [49, 49, 55, 55, 70, 70, 76, 76, 95, 95, 111, 111, 121, 121, 136, 136, 139, 139, 249, 249, 264, 264, 284, 284, 295, 295, 329, 329, 331, 331, "…", 3269, 3269, 3411, 3411, 3413, 3413, 3624, 3624, 3624, 3624]}}, "density_of_states": {"bin_width_cm-1": 200, "percent_of_modes": [17, 15, 9, 17, 6, 7, 7, 7, 4, 0, 0, 0, 0, 0, 0, 0, 4, 4, 4]}, "mean_frequency_cm-1": 1017, "mean_frequency_by_element_cm-1": {"C": 860, "H": 1644, "N": 666, "S": 311}, "debye_temperature_of_the_mean_frequency_K": 1951, "widest_gap_cm-1": 1627, "branch_groups": [{"branches": 18, "range_cm-1": [0, 151], "kinetic_energy_percent": {"N": 36, "S": 32, "C": 27}}, {"branches": 16, "range_cm-1": [233, 399], "kinetic_energy_percent": {"N": 31, "H": 30, "C": 22, "S": 17}}, {"branches": 2, "range_cm-1": [476, 481], "kinetic_energy_percent": {"N": 39, "C": 30, "S": 20, "H": 11}}, {"branches": 2, "range_cm-1": [538, 547], "kinetic_energy_percent": {"C": 67, "H": 22}}, {"branches": 6, "range_cm-1": [563, 594], "kinetic_energy_percent": {"C": 38, "N": 24, "S": 23, "H": 15}}, {"branches": 2, "range_cm-1": [629, 644], "kinetic_energy_percent": {"C": 60, "N": 22, "H": 17}}, {"branches": 4, "range_cm-1": [652, 666], "kinetic_energy_percent": {"H": 64, "C": 24}}, {"branches": 8, "range_cm-1": [673, 715], "kinetic_energy_percent": {"H": 45, "C": 29, "N": 16}}, {"branches": 2, "range_cm-1": [748, 750], "kinetic_energy_percent": {"C": 79, "H": 16}}, {"branches": 2, "range_cm-1": [792, 799], "kinetic_energy_percent": {"C": 58, "N": 23, "S": 16}}, {"branches": 2, "range_cm-1": [876, 881], "kinetic_energy_percent": {"C": 63, "H": 20, "S": 17}}, {"branches": 2, "range_cm-1": [892, 901], "kinetic_energy_percent": {"C": 67, "H": 15, "N": 12}}, {"branches": 2, "range_cm-1": [976, 981], "kinetic_energy_percent": {"N": 51, "C": 33, "H": 16}}, {"branches": 2, "range_cm-1": [1031, 1044], "kinetic_energy_percent": {"H": 46, "N": 35, "C": 18}}, {"branches": 4, "range_cm-1": [1120, 1130], "kinetic_energy_percent": {"H": 55, "N": 36}}, {"branches": 2, "range_cm-1": [1168, 1170], "kinetic_energy_percent": {"H": 67, "C": 32}}, {"branches": 2, "range_cm-1": [1268, 1274], "kinetic_energy_percent": {"C": 46, "N": 39, "H": 14}}, {"branches": 4, "range_cm-1": [1305, 1327], "kinetic_energy_percent": {"C": 52, "N": 24, "H": 24}}, {"branches": 2, "range_cm-1": [1387, 1397], "kinetic_energy_percent": {"C": 78, "N": 14}}, {"branches": 2, "range_cm-1": [1479, 1483], "kinetic_energy_percent": {"C": 93}}, {"branches": 4, "range_cm-1": [1545, 1563], "kinetic_energy_percent": {"C": 58, "H": 26, "N": 16}}, {"branches": 2, "range_cm-1": [1576, 1586], "kinetic_energy_percent": {"C": 77, "H": 22}}, {"branches": 4, "range_cm-1": [1610, 1641], "kinetic_energy_percent": {"H": 55, "C": 24, "N": 22}}, {"branches": 4, "range_cm-1": [3268, 3270], "kinetic_energy_percent": {"H": 91}}, {"branches": 4, "range_cm-1": [3402, 3426], "kinetic_energy_percent": {"H": 95}}, {"branches": 4, "range_cm-1": [3623, 3629], "kinetic_energy_percent": {"H": 92}}], "zero_point_energy_meV_per_atom": 189.2, "vibrational_free_energy_meV_per_atom": {"50 K": 189, "100 K": 188, "200 K": 181, "298 K": 171, "600 K": 118, "1000 K": 8}, "vibrational_entropy_J_per_K_mol_atoms": {"50 K": 1.4, "100 K": 3.8, "200 K": 8.0, "298 K": 11.8, "600 K": 21.5, "1000 K": 31.0}, "isochoric_heat_capacity_J_per_K_mol_atoms": {"50 K": 2.4, "100 K": 4.5, "200 K": 8.0, "298 K": 11.0, "600 K": 16.8, "1000 K": 20.2}, "isochoric_specific_heat_at_298_K_J_per_g_K": 0.999, "mean_on_site_force_constant_N_per_m": {"C": 737, "H": 254, "N": 709, "S": 312}, "rms_displacement_along_one_axis_at_298_K_Å": {"C": 0.142, "H": 0.234, "N": 0.159, "S": 0.166}, "rms_displacement_along_one_axis_at_0_K_Å": {"C": 0.064, "H": 0.153, "N": 0.072, "S": 0.065}, "rms_displacement_by_axis_at_298_K_Å": {"C": {"a": 0.143, "b": 0.143, "c": 0.128}, "H": {"a": 0.24, "b": 0.227, "c": 0.203}, "N": {"a": 0.157, "b": 0.153, "c": 0.161}, "S": {"a": 0.165, "b": 0.184, "c": 0.121}}}, "ground_state": {"method": "r²SCAN+rVV10", "program": "dft", "energy_above_hull_meV_per_atom": 170, "magnetic_order": "none"}, "notes_on_the_results": {"notes": ["The zone's boundary is listed only where a wave doubles the cell. The softest mode there has 34% of its kinetic energy on S, 33% on C and 30% on N, and moves the atoms mostly along a.", "The displacements are rough, since they rest on long waves that slide layers, chains or molecules past one another."]}, "run_times": {"this_property": ["r²SCAN+rVV10 single point, 246 runs: from 6 s (36 atoms, 48 k-points) to 57 s (72 atoms, 24 k-points) on 16 vCPUs, summing to 1.8 h.", "r²SCAN DFPT permittivity and Born charges with their ground state (36 atoms, 48 k-points, further k-points of its own for the field's response): 49 s on 16 vCPUs (Intel Xeon).", "phonopy, phonon spectrum and thermal properties from given force constants (36 atoms): 12 s on 4 vCPUs (AMD EPYC).", "phonopy, phonon density of states from given force constants (36 atoms): 5 s on 4 vCPUs (AMD EPYC).", "phonopy, phonon dispersion from given force constants (36 atoms): 2 s on 4 vCPUs (AMD EPYC).", "Together these used 29 vCPU-hours."]}}